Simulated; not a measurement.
{"formula": "Ca2HfPt7As3", "space_group": "I-4m2", "property": "electric field gradients and quadrupole couplings", "method": {"name": "r²SCAN", "program": "dft", "known_error": "In our tests on 74 crystals, 83 quadrupole couplings of various elements lay typically 10% from the measured ones, and within 25% four times in five, though small ones can be far off."}, "notes": ["The gradients are for atoms at rest. Vzz is the tensor's principal value of largest size. A coupling is the size of eQVzz/h, for the isotope's tabulated quadrupole moment Q (Stone, IAEA, INDC(NDS)-0833, 2021). A site's number counts its element's sites in the structure's order.", "Spin–orbit coupling is left out, which can move the gradients at and beside Hf and Pt. In our tests it moved some heavy elements' by next to nothing, and Bi's in Bi₂Se₃ by over half."], "caution": "Some of these results are doubtful; see the notes after them.", "values": {"sites": {"Ca": {"Vzz_1e21_V_per_m2": 1.29, "asymmetry": 0.63, "isotope": "43Ca", "quadrupole_coupling_size_MHz": 1.27, "highest_NQR_line_MHz": 0.261}, "Hf": {"Vzz_1e21_V_per_m2": -2.57, "asymmetry": 0.0, "isotope": "177Hf", "quadrupole_coupling_size_MHz": 209, "highest_NQR_line_MHz": 44.8}, "Pt1": {"Vzz_1e21_V_per_m2": null}, "Pt2": {"Vzz_1e21_V_per_m2": null}, "Pt3": {"Vzz_1e21_V_per_m2": null}, "Pt4": {"Vzz_1e21_V_per_m2": null}, "As1": {"Vzz_1e21_V_per_m2": 4.02, "asymmetry": 0.0, "Vzz_axis": "along c", "isotope": "75As", "quadrupole_coupling_size_MHz": 30.3, "highest_NQR_line_MHz": 15.1}, "As2": {"Vzz_1e21_V_per_m2": -1.8, "asymmetry": 0.2, "Vzz_axis": "at right angles to c", "isotope": "75As", "quadrupole_coupling_size_MHz": 13.5, "highest_NQR_line_MHz": 6.82}}}, "structure": {"cell": {"a": 4.1, "c": 28.517}, "sites": [["Ca", "4e", 0, 0, 0.1666], ["Hf", "2a", 0, 0, 0], ["Pt", "2b", 0, 0, 0.5], ["Pt", "4e", 0, 0, 0.2953], ["Pt", "4f", 0, 0.5, 0.0676], ["Pt", "4f", 0, 0.5, 0.5689], ["As", "2c", 0, 0.5, 0.25], ["As", "4e", 0, 0, 0.3792]], "relaxed_in": "r²SCAN", "starting_structure": "a calculated one, made by putting other elements into a structure from the Materials Project or the Crystallography Open Database and relaxing it with the learned potential PET-OMat"}, "ground_state": {"method": "r²SCAN", "program": "dft", "energy_above_hull_meV_per_atom": 5, "magnetic_order": "none"}, "notes_on_the_results": {"notes": ["In 10²¹ V/m², Vzz comes out as −6.73 (asymmetry 0.00) at Pt1, +41.1 (asymmetry 0.58) at Pt2, +3.0 (asymmetry 0.84) at Pt3 and −2.38 (asymmetry 0.65) at Pt4. That isn't given as a value, since it's what is left of large parts that cancel, on which our codes have disagreed.", "By Löwdin's projections, As1's p orbital along the axis of Vzz holds 1.24 electrons, and the two across it 1.31 each on average; As2's p orbital along the axis of Vzz holds 1.28 electrons, and the two across it 1.23 each on average. These counts move charge from anions to cations, so they compare only between sites with like neighbours, and to about 0.03 electron. In our tests an imbalance of under 0.2 electron followed the gradient poorly.", "At Ca and Hf, a coarser mesh of k-points may change the gradient by up to a quarter, or by 0.04 × 10²¹ V/m² where it is small.", "Where the asymmetry is near 1, Vzz's sign and axis say little."]}, "run_times": {"this_property": ["r²SCAN single point with electric field gradients (13 atoms, 1,024 k-points): 42 s on 16 vCPUs (AMD EPYC).", "r²SCAN single point with electric field gradients (13 atoms, 400 k-points): 59 s on 4 vCPUs (Intel Xeon).", "r²SCAN single point (13 atoms, 400 k-points): 75 s on 4 vCPUs (Intel Xeon).", "Together these used 20 vCPU-minutes."]}}